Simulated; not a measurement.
{"molecule": "WS2", "what": "How tungsten disulfide ionises, takes up an electron and breaks into ions, in the gas", "formula": "S2W", "about": "Each species is calculated as one molecule in vacuum, in its lowest form found. Molecules are chosen to fill series, and some have never been made.", "series": ["The ions of MS2, in the gas", "The ions of WX2 (X doubly bound), in the gas", "The ions of WO₂₋ₙSₙ, in the gas", "The ions of WSₙ, in the gas", "Ions by the loss of S from MS2, in the gas", "Ions by the loss of X from WX2 (X doubly bound), in the gas", "Ions by the loss of S from WSₙ, in the gas"], "method": {"program": "PySCF 2.15.1, with density fitting. Our own code converges most of its orbitals, by direct minimisation, moves the atoms, and does some of its sums in a faster order.", "structures": "Relaxed in ωB97X-D3(BJ) and def2-TZVP (def2-SVP on C and H past 12 atoms), with core potentials beyond Kr, and with diffuse s and p functions for an anion. Differences of its forces gave the harmonic vibrations. Hirshfeld's charges and spins rest on spherical, spin-restricted Hartree–Fock atoms in their ground configurations, with fractional fillings.", "search": "A neutral's shapes, conformers and spins were searched with the learned potential OrbMol-v2, and then with DFT. Each ion was relaxed in its likely spins, first in def2-SVP, from the neutral's structure, from forms that the potential proposed and, with up to 8 atoms, from stretched and bent ones. It's the lowest form that any start reached, even if its bonds changed. Other isomers weren't searched for, and may lie lower.", "energies": "Differences of single points on those structures, with all electrons and scalar relativity (X2C), in x2c-TZVPPall with diffuse s, p and d functions (on H, x2c-TZVPall with a diffuse s). Each electronic state is the lowest found in ωB97X-D3(BJ), and the other methods start from it. Open shells are unrestricted, and so is a singlet where that was found to lower it. The main method is ωB97M-V, whose VV10 term is added after convergence, and B2GP-PLYP is a double hybrid. Each species has the spin that is lowest in ωB97M-V, unless all three other functionals put another lower. PBE0, and r²SCAN more so, tend to spread a hole or an extra electron too widely, which makes such ions too stable. An anion counts only if it holds its electron, in ωB97M-V and at its own structure, since the energy of one that doesn't depends on the basis.", "CCSD(T)": "On BHandHLYP's determinant of the same state, in x2c-QZVPPall with diffuse s to f functions (on H, x2c-TZVPPall with diffuse s and p). The empty orbitals are cut to the natural ones with fillings over about 10⁻⁴, and MP2 adds the rest. The valence is correlated, with the outer core of groups 1 to 12 and the filled d shell of groups 13 and 14. It isn't extrapolated to a complete basis.", "shared_terms": "Every method's value includes the same spin–orbit shift, from two-component X2C with Boettger's screening, in a split-valence basis, with 30% exact and 70% non-collinear Slater exchange, whose spin part is scaled where a transition metal's spin would otherwise change. In tests that scaling itself lowered a state by up to 0.14 eV (2% of an ionisation energy), and which states had it isn't recorded. The shift can also miss much of a degenerate level's lowering, which matters most in small radicals of heavy metals. Adiabatic values and thresholds are for 0 K, with the same unscaled zero-point energies. Vertical ones have none. An affinity is positive where the anion lies below the neutral."}, "checks_against_measurements": ["On 24 measured vertical ionisation energies of transition metals' compounds (d⁰ and d¹⁰ halides and oxides, metallocenes and two carbonyls), ωB97M-V is off by a mean of 0.22 eV (2.3%), which passes the limit of 5% that was set beforehand, as do its trends. It had no case like this one, so this counts as unchecked.", "On 23 measured adiabatic ionisation energies of transition metals' compounds (small oxides, carbonyls, Cp compounds and three monofluorides), ωB97M-V is off by a mean of 0.22 eV (2.9%), which passes the limit of 5% that was set beforehand, as do its trends. It had no case like this one, so this counts as unchecked.", "On 36 measured adiabatic electron affinities of transition metals' compounds (mostly oxides and carbonyls, with only two halides), ωB97M-V is off by a mean of 0.20 eV (9.8%), which passes the limit of 12% that was set beforehand, as do its trends. It had no case like this one, so this counts as unchecked.", "On 14 measured vertical detachment energies (two thirds of them of metal halides' closed-shell anions), ωB97M-V is off by a mean of 0.13 eV (2.7%), but that is too few to judge. It gave no value for 1 more. Its mean signed error is -2.0%, and its largest is 0.22 eV. Its differences between related molecules are 17% off, and 5 of the 5 that are clearly not zero have the right sign. The other methods' mean errors are PBE0-D3(BJ) 11.1% on 14, r²SCAN-D4 15.0% on 14, B2GP-PLYP-D3(BJ) 5.4% on 14, CCSD(T) 1.2% on 14.", "On 16 measured thresholds of dissociative ionisation (of halomethanes, three hydrides and three carbonyls), ωB97M-V is off by a mean of 0.25 eV (2.1%), which passes the limit of 3% that was set beforehand, as do its trends. It had no case like this one, so this counts as unchecked.", "Vertical affinities and the other thresholds have no check of their own."], "check_of_the_search": "120 of these molecules, of up to 25 atoms, were drawn at random and calculated again from other starts, with twice the search. Of 63 main-group ones, 59 kept their ionisation energies and adiabatic affinity within 0.05 eV (about 0.5% of an ionisation energy), and in 1 a value changed by over 0.2 eV or only one search found the ion. Of 57 with a transition metal, 54 kept their ionisation energies and adiabatic affinity within 0.05 eV (about 0.5% of an ionisation energy), and in none a value changed by over 0.2 eV or only one search found the ion.", "check_in_a_second_code": "Psi4 1.11 repeated ωB97M-V's single points for 56 small molecules drawn at random, from its own first guess and with no search for the electronic state. Of 99 adiabatic ionisation energies and affinities, 88 agree within 0.02 eV (about 0.2% of an ionisation energy, or 1% of an affinity), and 9 differ by over 0.1 eV. In 8 of those Psi4's total energies are the higher, as they would be if it stopped in a higher state. The median difference is 0.3 meV. ", "doubts": ["Some of these results are doubtful; see the notes after them."], "ionisation": {"vertical_ionisation_energy": {"eV": {"ωB97M-V": 8.29, "PBE0-D3(BJ)": 8.25, "r²SCAN-D4": 8.23, "B2GP-PLYP-D3(BJ)": 8.37, "CCSD(T)": 8.04}, "agreement": "They agree on its sign, and span 0.33 eV (4% of ωB97M-V's).", "of_which_eV": {"spin–orbit": 0.06}}, "adiabatic_ionisation_energy": {"eV": {"ωB97M-V": 8.11, "PBE0-D3(BJ)": 8.09, "r²SCAN-D4": 8.09, "B2GP-PLYP-D3(BJ)": 8.01, "CCSD(T)": 7.92}, "agreement": "They agree on its sign, and span 0.19 eV (2% of ωB97M-V's).", "of_which_eV": {"zero-point": 0.01, "spin–orbit": 0.05}}, "the_ion's_relaxation_from_the_neutral's_structure_in_ωB97M-V_eV": -0.18, "the_orbital_that_is_emptied_in_ωB97M-V": {"percent_on": {"W 5d": 59, "S 3p": 35, "beyond the free atoms' filled and partly filled shells": 6}, "rms_radius_Å": 1.7, "without_that_electron_it_is_a": "doublet"}}, "attachment": {"vertical_electron_affinity": {"eV": {"ωB97M-V": 2.28, "PBE0-D3(BJ)": 2.22, "r²SCAN-D4": 2.14, "B2GP-PLYP-D3(BJ)": 2.03, "CCSD(T)": 2.17}, "agreement": "They agree on its sign, and span 0.25 eV (11% of ωB97M-V's).", "of_which_eV": {"spin–orbit": -0.02}}, "adiabatic_electron_affinity": {"eV": {"ωB97M-V": 2.59, "PBE0-D3(BJ)": 2.51, "r²SCAN-D4": 2.41, "B2GP-PLYP-D3(BJ)": 2.29, "CCSD(T)": 2.49}, "agreement": "They agree on its sign, and span 0.30 eV (12% of ωB97M-V's).", "of_which_eV": {"zero-point": 0.01, "spin–orbit": -0.06}}, "anion's_vertical_detachment_energy": {"eV": {"ωB97M-V": 3.08, "PBE0-D3(BJ)": 3.0, "r²SCAN-D4": 2.9, "B2GP-PLYP-D3(BJ)": 2.95, "CCSD(T)": 2.93}, "agreement": "They agree on its sign, and span 0.18 eV (6% of ωB97M-V's).", "of_which_eV": {"spin–orbit": -0.05}}, "the_ion's_relaxation_from_the_neutral's_structure_in_ωB97M-V_eV": -0.34, "the_extra_electron's_orbital_in_the_relaxed_anion_in_ωB97M-V": {"percent_on": {"W 5d": 59, "S 3p": 24, "W 6s": 11, "beyond the free atoms' filled and partly filled shells": 7}, "rms_radius_Å": 1.7, "without_that_electron_it_is_a": "triplet"}}, "breaking": {"a_threshold_is": "The least energy that an electron has to bring, for two parts at rest in their lowest forms. An ion can appear later than that, since no barrier or rate of breaking is calculated, and attachment happens only at the molecule's resonances, which aren't calculated either. A negative threshold means that the step gives out energy. To break a bond into neutrals or an ion pair, an electron usually has to excite the molecule first, which can take several eV more than the energy given. Only the breaks that are listed were calculated, and another, such as one within a ligand or the loss of H2 or HX, may need less.", "breaks": [{"parts": [{"species": "WS", "name": "tungsten monosulfide", "spins": {"WS": "triplet", "WS⁺": "quartet", "WS⁻": "quartet"}, "in_ωB97M-V_eV": {"adiabatic ionisation energy": 7.64, "adiabatic electron affinity": 1.6}}, {"species": "S", "name": "sulfur atom", "spins": {"S": "triplet", "S⁺": "quartet", "S⁻": "doublet"}, "in_ωB97M-V_eV": {"adiabatic ionisation energy": 10.38, "adiabatic electron affinity": 2.13}}], "thresholds": [{"bond dissociation energy at 0 K": "WS2 → WS + S", "eV": {"ωB97M-V": 5.0, "PBE0-D3(BJ)": 5.38, "r²SCAN-D4": 5.76, "B2GP-PLYP-D3(BJ)": 5.36, "CCSD(T)": 5.05}, "agreement": "They agree on its sign, and span 0.76 eV (15% of ωB97M-V's).", "of_which_eV": {"zero-point": -0.04, "spin–orbit": -0.19}}, {"dissociative ionisation": "e⁻ + WS2 → WS⁺ + S + 2 e⁻", "eV": {"ωB97M-V": 12.63, "PBE0-D3(BJ)": 12.68, "r²SCAN-D4": 12.91, "B2GP-PLYP-D3(BJ)": 12.88, "CCSD(T)": 12.6}, "agreement": "They agree on its sign, and span 0.31 eV (2% of ωB97M-V's).", "of_which_eV": {"zero-point": -0.04, "spin–orbit": 0.07}, "dissociation_energy_of_WS2⁺_into_these_in_ωB97M-V_eV": 4.53}, {"dissociative ionisation": "e⁻ + WS2 → WS + S⁺ + 2 e⁻", "eV": {"ωB97M-V": 15.38, "PBE0-D3(BJ)": 15.78, "r²SCAN-D4": 16.13, "B2GP-PLYP-D3(BJ)": 15.62, "CCSD(T)": 15.3}, "agreement": "They agree on its sign, and span 0.83 eV (5% of ωB97M-V's).", "of_which_eV": {"zero-point": -0.04, "spin–orbit": -0.18}, "dissociation_energy_of_WS2⁺_into_these_in_ωB97M-V_eV": 7.27}, {"dissociative attachment": "e⁻ + WS2 → WS⁻ + S", "eV": {"ωB97M-V": 3.4, "PBE0-D3(BJ)": 3.75, "r²SCAN-D4": 4.04, "B2GP-PLYP-D3(BJ)": 3.96, "CCSD(T)": 3.53}, "agreement": "They agree on its sign, and span 0.64 eV (19% of ωB97M-V's).", "of_which_eV": {"zero-point": -0.05, "spin–orbit": -0.26}, "dissociation_energy_of_WS2⁻_into_these_in_ωB97M-V_eV": 5.99}, {"dissociative attachment": "e⁻ + WS2 → WS + S⁻", "eV": {"ωB97M-V": 2.87, "PBE0-D3(BJ)": 3.31, "r²SCAN-D4": 3.63, "B2GP-PLYP-D3(BJ)": 3.35, "CCSD(T)": 3.02}, "agreement": "They agree on its sign, and span 0.76 eV (26% of ωB97M-V's).", "of_which_eV": {"zero-point": -0.04, "spin–orbit": -0.2}, "dissociation_energy_of_WS2⁻_into_these_in_ωB97M-V_eV": 5.46}, {"ion pair": "e⁻ + WS2 → WS⁺ + S⁻ + e⁻", "eV": {"ωB97M-V": 10.51, "PBE0-D3(BJ)": 10.61, "r²SCAN-D4": 10.78, "B2GP-PLYP-D3(BJ)": 10.88, "CCSD(T)": 10.57}, "agreement": "They agree on its sign, and span 0.37 eV (4% of ωB97M-V's).", "of_which_eV": {"zero-point": -0.04, "spin–orbit": 0.06}}]}], "notes": ["In ωB97M-V the lowest dissociative ionisation here is e⁻ + WS2 → WS⁺ + S + 2 e⁻, at 12.63 eV. It's the lowest in the other methods too.", "In ωB97M-V the lowest dissociative attachment here is e⁻ + WS2 → WS + S⁻, at 2.87 eV. It's the lowest in the other methods too."]}, "structures": [{"species": "WS2", "spin": "triplet", "⟨S²⟩_in_ωB97M-V": 2.03, "spins_relaxed": ["singlet", "triplet"], "electronic_energies_of_other_low_spins_over_this_one_eV": {"singlet": {"ωB97M-V": 0.09, "PBE0-D3(BJ)": 0.16, "r²SCAN-D4": 0.11, "B2GP-PLYP-D3(BJ)": 0.04, "note": "This is a mixture of spins (⟨S²⟩ is 0.79 in ωB97M-V), so the pure singlet's gap may differ much."}}, "starts_relaxed": {"by the learned potential": 18, "by DFT": 10}, "in_ωB97X-D3(BJ)": {"parts": [{"part": "W", "count": 1, "Hirshfeld_charge_e": 0.42, "Hirshfeld_spin": 1.99}, {"part": "S", "count": 2, "distances_Å": {"W–S": 2.101}, "Hirshfeld_charge_e": -0.21, "Hirshfeld_spin": 0.01}], "angles_degrees": {"S–W–S": [114]}, "zero_point_energy_eV": 0.082, "harmonic_wavenumbers_cm⁻¹": "164 569 586", "atoms_Å": "W 0.000 0.000 0.000; S 1.955 0.770 0.034; S -1.341 1.093 -1.192"}}, {"species": "WS2⁺", "spin": "doublet", "⟨S²⟩_in_ωB97M-V": 0.79, "spins_relaxed": ["doublet", "quartet"], "starts_relaxed": {"by the learned potential": 36, "by DFT": 9}, "in_ωB97X-D3(BJ)": {"parts": [{"part": "W", "count": 1, "Hirshfeld_charge_e": 0.83, "Hirshfeld_spin": 1.18}, {"part": "S", "count": 2, "distances_Å": {"W–S": 2.057}, "Hirshfeld_charge_e": 0.09, "Hirshfeld_spin": -0.09}], "angles_degrees": {"S–W–S": [105]}, "zero_point_energy_eV": 0.09, "harmonic_wavenumbers_cm⁻¹": "220 607 630", "atoms_Å": "W 0.000 0.000 0.000; S 1.872 0.849 -0.072; S -1.161 1.191 -1.210"}}, {"species": "WS2⁻", "spin": "quartet", "⟨S²⟩_in_ωB97M-V": 3.79, "spins_relaxed": ["doublet", "quartet"], "electronic_energies_of_other_low_spins_over_this_one_eV": {"doublet": {"ωB97M-V": 0.26, "PBE0-D3(BJ)": 0.37, "r²SCAN-D4": 0.23, "B2GP-PLYP-D3(BJ)": 0.24, "note": "This is a mixture of spins (⟨S²⟩ is 1.34 in ωB97M-V), so the pure doublet's gap may differ much."}}, "starts_relaxed": {"by the learned potential": 36, "by DFT": 14}, "in_ωB97X-D3(BJ)": {"parts": [{"part": "W", "count": 1, "Hirshfeld_charge_e": 0.03, "Hirshfeld_spin": 2.99}, {"part": "S", "count": 2, "distances_Å": {"W–S": 2.179}, "Hirshfeld_charge_e": -0.51, "Hirshfeld_spin": 0.01}], "angles_degrees": {"S–W–S": [139]}, "zero_point_energy_eV": 0.068, "harmonic_wavenumbers_cm⁻¹": "93 499 508", "atoms_Å": "W 0.000 0.000 0.000; S 1.564 1.518 0.015; S -0.181 -2.172 0.003"}}], "notes_on_the_results": {"doubts": ["The singlet of WS2 lies too close to its triplet to be sure of its spin.", "In the reference determinant of B2GP-PLYP-D3(BJ), WS2⁺ is a mixture of spins (⟨S²⟩ is 1.10, against 0.75 for a pure doublet), which makes B2GP-PLYP-D3(BJ) less sure.", "The methods disagree on the spin of WS: the quintet is lower in PBE0-D3(BJ) and r²SCAN-D4, by up to 0.31 eV. The relaxed WS is taken as the triplet in every method.", "The methods disagree on the spin of WS: the singlet is lower in r²SCAN-D4, by up to 0.03 eV. The relaxed WS is taken as the triplet in every method.", "In the reference determinant of B2GP-PLYP-D3(BJ), WS is a mixture of spins (⟨S²⟩ is 2.35, against 2.00 for a pure triplet), which makes B2GP-PLYP-D3(BJ) less sure.", "In the reference determinant of B2GP-PLYP-D3(BJ), WS⁺ is a mixture of spins (⟨S²⟩ is 4.07, against 3.75 for a pure quartet), which makes B2GP-PLYP-D3(BJ) less sure.", "The methods disagree on the spin of WS⁻: the sextet is lower in PBE0-D3(BJ) and r²SCAN-D4, by up to 0.14 eV. The relaxed WS⁻ is taken as the quartet in every method.", "In the reference determinant of B2GP-PLYP-D3(BJ), WS⁻ is a mixture of spins (⟨S²⟩ is 4.16, against 3.75 for a pure quartet), which makes B2GP-PLYP-D3(BJ) less sure.", "In the reference determinant of CCSD(T), WS2⁺ at the neutral's structure is a mixture of spins (⟨S²⟩ is 0.97, against 0.75 for a pure doublet), which makes CCSD(T) and B2GP-PLYP-D3(BJ) less sure.", "In the reference determinant of B2GP-PLYP-D3(BJ), WS2 at the anion's structure is a mixture of spins (⟨S²⟩ is 2.38, against 2.00 for a pure triplet), which makes B2GP-PLYP-D3(BJ) less sure."]}, "run_times": ["search over shapes, conformers and spins, with the learned potential OrbMol-v2, 2 runs (2 to 3 atoms): 10 to 12 s each on 4 vCPUs (AMD EPYC).", "ωB97X-D3(BJ) relaxations of a neutral species, with its vibrations, and its single points in four functionals and with spin–orbit coupling, and its ions at that structure, its Hartree–Fock orbitals and its dipole in small fields, in PySCF, 3 runs (1 to 3 atoms): 23 to 1,079 s each on 4 vCPUs (AMD EPYC).", "CCSD(T) in a quadruple-zeta basis, in PySCF, 3 runs (3 atoms): 171 to 757 s each on 8 vCPUs (AMD EPYC, Intel Xeon).", "search over the ions' shapes, conformers and spins, with the learned potential OrbMol-v2 (3 atoms): 20 s on 4 vCPUs (AMD EPYC).", "ωB97X-D3(BJ) relaxations of a cation, with its vibrations, and its single points in four functionals and with spin–orbit coupling, in PySCF, 3 runs (1 to 3 atoms): 10 to 295 s each on 4 vCPUs (AMD EPYC).", "ωB97X-D3(BJ) relaxations of an anion, with its vibrations, and its single points in four functionals and with spin–orbit coupling, in PySCF, 3 runs (1 to 3 atoms): 16 to 555 s each on 4 vCPUs (AMD EPYC).", "CCSD(T) in a quadruple-zeta basis, in PySCF, 6 runs (1 to 2 atoms): 6 to 330 s each on 4 vCPUs (AMD EPYC)."]}